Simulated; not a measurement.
{"formula": "AgI3O8", "space_group": "Pnc2", "property": "doping limits", "method": {"name": "r²SCAN supercells of the charged native defects, at one k-point, corrected for their size, and set against HSE06's band edges", "program": "VASP 6.6.1, with our DFT code for the band edges and the permittivity, and pydefect 0.10.1 for the correction", "known_error": "Where two crystals' limits differed by 0.75 eV or more, the one with the lower value had reached the higher measured carrier density in 26 of 26 p-type pairs, mostly against three oxides, and 36 of 47 n-type ones, and in wide gaps the limits can be too hopeful by 0.7 eV or more."}, "notes": ["The limits are from vacancies of Ag, I and O; interstitial Ag, I and O; the antisites O on Ag, O on I, Ag on O, I on O and I on Ag. Of the sites of I and O, only three each were calculated. Net charges are in brackets, with any spin. With its electrons paired, each is taken at its usual charges, or, if it has none, at growing charges of both signs, up to one that is too great for it, and beyond 4 only as far as its ions' full charges lead. Unpaired electrons are tried where one of those states has a level for them. A listed state needn't be the defect's stable one anywhere in the gap, and at a high charge may include carriers that the host traps beside it. The supercell has 96 atoms, and its images lie 11.6 Å apart. There, at one mean-value k-point, away from Γ, VASP relaxed 153 defect structures with PBEsol, and then, with r²SCAN, each defect's best at each charge that it held. A relaxation stops, often at its first step in the second functional, once it is predicted to gain under 4 meV more in the first or 8 meV in the second, and that gain is counted. One that runs out of steps may have up to 50 meV left. The size correction (after Kumagai and Oba) uses a static permittivity of 8 to 22 by axis.", "A limit is the Fermi level at which the first of these native defects costs nothing, and says nothing of whether a dopant dissolves or is shallow. The growth may be as rich in I as the element is at 0 K, and isn't limited by the hot gas.", "The remaining notes are on the crystal's structure and ground state.", "r²SCAN puts Cu's and Ag's filled d levels too high, so such a compound's gap is typically 0.8 to 1.5 eV too narrow, and can close.", "With spin–orbit coupling a gap in r²SCAN is usually too narrow, so it needn't be nearer the real one than the gap without."], "caution": "Some of these results are doubtful; see the notes after them.", "values": {"host_band_gap_eV": 3.73, "p_type_limit_above_valence_band_eV": 0.65, "n_type_limit_below_conduction_band_eV": null, "growth_for_these_limits": "the one that needs the least gas", "are_only_lower_bounds": true}, "structure": {"cell": {"a": 8.19, "b": 8.168, "c": 11.74}, "sites": [["Ag", "2a", 0, 0, 0], ["Ag", "2b", 0.5, 0, 0.028], ["I", "2a", 0, 0, 0.5731], ["I", "2b", 0.5, 0, 0.4507], ["I", "4c", 0.2542, 0.2192, 0.8221], ["I", "4c", 0.2717, 0.7445, 0.705], ["O", "4c", 0.0526, 0.1655, 0.67], ["O", "4c", 0.079, 0.2454, 0.4124], ["O", "4c", 0.2348, 0.5689, 0.6152], ["O", "4c", 0.2336, 0.5903, 0.0877], ["O", "4c", 0.2755, 0.0031, 0.8461], ["O", "4c", 0.3331, 0.5445, 0.8531], ["O", "4c", 0.4188, 0.2387, 0.4379], ["O", "4c", 0.4876, 0.7382, 0.1822]], "relaxed_in": "r²SCAN", "starting_structure": "a measured one from the Crystallography Open Database"}, "ground_state": {"method": "r²SCAN", "program": "our DFT code", "energy_above_hull_meV_per_atom": 0, "magnetic_order": "none"}, "notes_on_the_results": {"notes": ["Aligned by the mean electrostatic potential, HSE06's valence-band top lies 0.85 eV below r²SCAN's, and its conduction-band bottom 0.33 eV above r²SCAN's, whose gap is 2.55 eV with the supercell's settings. These values leave out spin–orbit coupling, which narrows the ground state's gap by 0.22 eV. The chemical potentials are bounded by the crystal's competing phases, calculated in our DFT code with r²SCAN at 0 K, and by O₂ at 1000 K and 1 bar, with free energies from CODATA and the NIST-JANAF tables. Any lower form of its own formula is ignored.", "p-type limit: 0.65 eV, counted from the valence-band top into the gap. With the Fermi level there, interstitial Ag (+) costs nothing. This is with chemical potentials, counted from the elements at 0 K, of −0.64 eV for Ag, 0.00 eV for I and −0.32 eV for O, in equilibrium with elemental I and solid AgIO₃ from the Materials Project. By these energies the crystal can't form from O₂ at 1000 K and 1 bar (−1.10 eV for O), so the growth that needs the least of that gas is taken, whether or not it is the best. For p-type doping it is usually the worst.", "In that growth, with the Fermi level at the valence-band top, the formation energies, in the order in which the donors would pin it, are −0.65 eV for interstitial Ag (+), −1.19 eV for the O vacancy (2+), −2.34 eV for I on Ag (4+), −1.37 eV for Ag on O (3+), −1.26 eV for I on Ag (3+, spin 1/2), −1.19 eV for I on O (3+), −0.64 eV for interstitial I (3+), 0.02 eV for I on O (+), 0.11 eV for I on O (2+, spin 1/2), 0.16 eV for the O vacancy (+, spin 1/2), 0.40 eV for interstitial I (2+, spin 1/2), 0.68 eV for Ag on O (2+, spin 1/2), 0.49 eV for Ag on O (+), 0.96 eV for O on Ag (+, spin 1) and 5.78 eV for O on I (+). Where a defect costs more at a greater charge, by these energies it never takes that charge with the Fermi level in the gap. Interstitial Ag (+) has 5 O at 2.23 to 2.66 Å.", "n-type limit: not settled, since a calculation gave no energy for the I vacancy (5−), which might pin first. The structures that did settle put it at 1.78 eV or more, counted from the conduction-band bottom into the gap. With the Fermi level at that value, the Ag vacancy (−) costs nothing. This is in the same growth.", "In that growth, with the Fermi level at the conduction-band bottom, the formation energies, in the order in which the acceptors would pin it, are −1.78 eV for the Ag vacancy (−), −3.21 eV for interstitial O (2−), −4.79 eV for O on Ag (3−), −5.80 eV for O on I (5−), −4.63 eV for O on I (4−, spin 1/2), −3.15 eV for I on O (3−), −2.45 eV for O on I (3−), −2.27 eV for Ag on O (3−), −0.75 eV for O on I (2−, spin 1/2), −0.69 eV for Ag on O (2−, spin 1/2), −0.35 eV for I on O (2−, spin 1/2), −0.12 eV for I on O (−), 0.02 eV for O on Ag (−), 0.77 eV for Ag on O (−) and 1.39 eV for O on I (−). For O on I (7−) and O on I (6−) there is only a rough estimate from PBEsol, by which each would pin the Fermi level later. Around the Ag vacancy (−), its 6 nearest O (at first 2.41 to 2.89 Å away) move by up to 0.3 Å outwards.", "HSE06 often falls short in a gap this wide. DD-RSH-CAM, a hybrid whose exact exchange follows the crystal's screening in r²SCAN, puts the band edges 5.3 eV apart, by our DFT code and without spin–orbit coupling. In oxides that is often 0.5 eV or more too wide. With its edges in place of HSE06's, the same defects would give a p-type limit of 1.86 eV. In our tests on four oxides and nitrides, published n-type limits lay within about 0.2 eV of DD-RSH-CAM's, and three p-type ones between the two hybrids'.", "Interstitial I (5+), interstitial I (4+), O on Ag (3+), O on Ag (2+), O on I (3+), O on I (2+), I on O (5+), I on O (7+), I on O (4+) and interstitial O (−) are left out, since each doesn't hold that charge here, and takes electrons from the valence band or from distant atoms. Whether a defect holds a charge was tested only in PBEsol or r²SCAN, so a state that is left out might be held with the Fermi level between r²SCAN's band edge and HSE06's. The p-type limit lies beyond r²SCAN's own band edge, so such a state could pin the Fermi level sooner. One of the runs for O on I (5−) gave no usable energy, so a cheaper form may have been missed. A hole or an electron in a wide orbital that is made of a band's own states is taken to move with that band's edge from r²SCAN to HSE06. The formation energies above include that change, which is 1.70 eV for O on I (+), 0.85 eV for Ag on O (2+, spin 1/2) and 0.85 eV for I on O (2−, spin 1/2).", "A self-trapped hole in the perfect crystal, which isn't counted here, costs nothing with the Fermi level 0.65 eV above the valence-band top, so by this method it pins the Fermi level there first.", "The remaining notes are on the crystal's structure and ground state.", "The ground state's band edges weren't searched for again with spin–orbit coupling, so its gap with that may be too wide."]}, "run_times": {"this_property": ["Our DFT code, r²SCAN single point (48 atoms, 18 k-points): 40 s on 4 vCPUs (AMD EPYC).", "Our DFT code, HSE06 single point with band energies (48 atoms, 18 k-points, bands at 2 k-points): 9.1 min on 32 vCPUs (AMD EPYC).", "Our DFT code, r²SCAN single point with band energies (48 atoms, 24 k-points, bands at 4 k-points): 23 s on 16 vCPUs (AMD EPYC).", "Our DFT code, r²SCAN DFPT Γ-point phonons, permittivity and Born charges with their ground state (48 atoms, 24 k-points, further k-points of its own for the field's response): 8.5 min on 16 vCPUs (AMD EPYC).", "pydefect, finite-size charge corrections, 184 runs: 2 to 4 s each on 4 vCPUs, summing to 7.9 min.", "Our DFT code, r²SCAN DFPT permittivity and Born charges with their ground state (48 atoms, 24 k-points, further k-points of its own for the field's response): 69 s on 16 vCPUs (AMD EPYC).", "Our DFT code, RPA@r²SCAN dielectric matrix at one q-point with its ground state (48 atoms, 1 k-point, 3,276 empty bands, 100 eV screening cutoff): 2.0 min on 16 vCPUs (AMD EPYC).", "Our DFT code, DD-RSH-CAM single point (48 atoms, 18 k-points): 8.6 min on 32 vCPUs (AMD EPYC).", "Our DFT code, DD-RSH-CAM's screened stand-in single point with band energies (48 atoms, 18 k-points, bands at 2 k-points): 22 min on 32 vCPUs (Intel Xeon).", "Its runs, timed or not, include those on the perfect crystal, and any on an element, but not those behind its hull of competing phases."]}}